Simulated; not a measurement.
{"formula": "Sr4AgAuN2", "space_group": "Amm2", "property": "plasma frequency and Fermi velocity", "method": {"name": "r²SCAN", "program": "The DFT code and BoltzTraP2 26.3.1", "known_error": "In our tests on 28 metals, its plasma frequencies missed the measured ones by 13% in the median and were mostly too high, most of all in the magnets Fe and FeSn, at 1.7 and 2.6 times the measured."}, "notes": ["The sums over the Fermi surface are at 300 K, without spin–orbit coupling. The plasma frequency is Drude's, unscreened. All electrons are taken to have one mean free path λ, which isn't calculated. Correlations that make electrons heavier are left out."], "caution": "Some of these results are doubtful; see the notes after them.", "values": {"plasma_frequency_eV": 0.58, "rms_fermi_velocity_1e5_m_per_s": 3.11, "resistivity_times_mean_free_path_1e-16_ohm_m2": 516, "lowest_plasma_frequency_eV": 0.09, "highest_plasma_frequency_eV": 0.81, "resistivity_times_mean_free_path_along_best_axis_1e-16_ohm_m2": 281, "resistivity_times_mean_free_path_along_worst_axis_1e-16_ohm_m2": null}, "structure": {"cell": {"a": 5.251, "b": 3.767, "c": 19.255}, "sites": [["Sr", "2a", 0, 0, 0], ["Sr", "2a", 0, 0, 0.1825], ["Sr", "2b", 0.5, 0, 0.3874], ["Sr", "2b", 0.5, 0, 0.5704], ["Ag", "2a", 0, 0, 0.8217], ["Au", "2b", 0.5, 0, 0.7485], ["N", "2a", 0, 0, 0.5926], ["N", "2b", 0.5, 0, 0.9776]], "relaxed_in": "r²SCAN", "starting_structure": "a calculated one from the Open Quantum Materials Database"}, "ground_state": {"method": "r²SCAN", "program": "dft", "energy_above_hull_meV_per_atom": 5, "magnetic_order": "none"}, "notes_on_the_results": {"notes": ["The plasma frequency is 0.81 eV along a, 0.57 along b and 0.09 along c, with a root mean square of 0.58. On their own k-mesh, these sums have 0.031 states per eV and atom at the Fermi level.", "The resistivity times λ is 281 × 10⁻¹⁶ Ω m² along a, 464 along b and 11000 along c, with a harmonic mean of 516. A product of over 999 isn't given as a value, since it is only rough, and the k-mesh's noise can make it far too low.", "These figures aren't quite converged: between the two densest k-meshes that were used, the lowest, the middle and the highest plasma frequency differ by 0.00, 0.02 and 0.04 eV, and their root mean square by 4%.", "A plasma frequency under 0.2 eV may be mostly the k-mesh's noise.", "A check of the slopes at some points suggests that the interpolation makes the plasma frequency about 5% too low.", "In this method it has few carriers, whose number rests on a slight overlap of the bands, so these figures are only rough.", "The remaining notes are on the crystal's structure and ground state.", "The ground state's bands, in r²SCAN, touch or overlap only slightly, and that functional can close a real gap."]}, "run_times": {"this_property": ["r²SCAN single point with band energies (8 atoms, 120 k-points, bands at 81 k-points): 33 s on 4 vCPUs (AMD EPYC).", "r²SCAN single point with band energies, 15 runs (8 atoms, 120 k-points): from 17 s (bands at 204 k-points) to 69 s (bands at 1,911 k-points) on 16 vCPUs (AMD EPYC), summing to 11 min.", "BoltzTraP2, band interpolation and Boltzmann transport, 4 runs (8 atoms, 2 bands): from 2 s (81 irreducible k-points) to 10 s (1,269 irreducible k-points) on 4 vCPUs (AMD EPYC), summing to 17 s.", "BoltzTraP2, band interpolation and Boltzmann transport, 2 runs (8 atoms, 2 bands): 33 s (3,471 irreducible k-points) and 5.0 min (9,558 irreducible k-points) on 32 vCPUs (Intel Xeon).", "Together these used 5.9 vCPU-hours."]}}